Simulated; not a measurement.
{"formula": "BaCuSeF", "space_group": "P4/nmm", "property": "relaxed structure and ground state", "method": {"name": "MS2", "program": "VASP 6.6.1", "in_general": "The crystal is relaxed with density functional theory in VASP, a plane-wave PAW code, using MS2, a meta-GGA functional, with spin. DFT starts from a learned potential's guess (PET-MAD or PET-OMat) where that lies near the starting structure, and from the starting structure too where the guess goes far. A few collinear magnetic orders are tried wherever a moment survives, and the relaxation keeps the starting symmetry unless such an order lowers it. All this is at 0 K, for perfectly ordered crystals, without zero-point energy, spin–orbit coupling, a Hubbard U or long-range dispersion forces. VASP gives the energies, forces and stresses, and our own optimiser moves the atoms and the cell, with the stress corrected for the finite cutoff. In our tests, runs on one structure settled in states up to 0.17 eV per atom apart, and volumes were up to 8% too small."}, "values": {"volume_Å3_per_atom": 20.08, "density_g_per_cm3": 6.18, "formation_energy_eV_per_atom": -2.051, "band_gap_eV": 1.5, "least_direct_gap_eV": 1.5, "magnetic_order": "none"}, "structure": {"origin_choice": 2, "cell": {"a": 4.196, "c": 9.123}, "sites": [["Ba", "2c", 0.25, 0.25, 0.3276], ["Cu", "2a", 0.75, 0.25, 0], ["Se", "2c", 0.25, 0.25, 0.8489], ["F", "2b", 0.75, 0.25, 0.5]], "relaxed_in": "MS2", "starting_structure": "a calculated one from the Materials Project", "before_relaxation": {"space_group": "P4/nmm", "origin_choice": 2, "cell": {"a": 4.264, "c": 9.247}, "sites": [["Ba", "2c", 0.25, 0.25, 0.3276], ["Cu", "2a", 0.75, 0.25, 0], ["Se", "2c", 0.25, 0.25, 0.8488], ["F", "2b", 0.75, 0.25, 0.5]]}}, "notes_on_the_results": {"notes": ["Relaxed BaCuSeF: space group P4/nmm, 8 atoms in the primitive cell, 20.08 Å³ per atom, 6.18 g/cm³", "Neighbours: Ba has 4 F at 2.62 Å and 4 Se at 3.38 Å [BaF₄Se₄ square antiprism]. Cu has 4 Se at 2.51 Å and 4 Cu at 2.97 Å [CuSe₄ tetrahedron]. Se has 4 Cu at 2.51 Å and 4 Ba at 3.38 Å. F has 4 Ba at 2.62 Å. The shortest Ba–Cu distance is 3.65 Å.", "Formation energy: −2.051 eV per atom, from bcc Ba (space group Im-3m), fcc Cu (space group Fm-3m), trigonal Se (space group P3_121) and F₂ molecules.", "Magnetism: no moments survive from a start with parallel spins.", "Band gap (MS2): 1.50 eV, direct, at Γ."]}, "run_times": {"this_calculation": ["VASP, MS2 single point, 2 runs (8 atoms): 3.5 min (128 k-points) and 3.8 min (32 k-points, spin-polarised, light settings) on 4 vCPUs (AMD EPYC).", "The learned potential PET-OMat, finite-difference Hessian to precondition DFT's relaxation (8 atoms): 9 s on 4 vCPUs (AMD EPYC).", "VASP, MS2 relaxation (8 atoms, 32 k-points, 3 steps): 2.2 min on 16 vCPUs (AMD EPYC).", "VASP, MS2 single point with band energies (8 atoms, 64 k-points, bands at 61 k-points): 7.6 min on 4 vCPUs (AMD EPYC).", "Together these used 96 vCPU-minutes."]}}